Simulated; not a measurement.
{"formula": "BaGa2H2", "space_group": "P-3m1", "property": "Seebeck coefficient against doping and temperature", "of": {"carriers": "electrons"}, "method": {"name": "Boltzmann equation at a constant relaxation time, on r²SCAN's bands with spin–orbit coupling", "program": "The DFT code and BoltzTraP2 26.3.1", "known_error": "In our tests on six undoped semimetals at 300 K, it had the wrong sign in four, and missed the measured coefficients by 9 to 177 μV/K. In later tests with the DFT code on ScAs and WSi₂, whose bands overlap by over 1 eV, it had the right signs, and missed their small coefficients by up to 7 μV/K. Our only test on a doped crystal whose bands overlap by over 0.1 eV in r²SCAN was Cu₃SbSe₄, which is really a semiconductor, and there it missed measured coefficients by up to 340 μV/K."}, "notes": ["BoltzTraP2 interpolated the bands from 696 k-points that symmetry leaves distinct, and misses further points near the edges by about 1 meV.", "Each mass is that of one parabolic band with as many electrons and the same conductivity or Seebeck coefficient. Those are of the electrons alone, and count the undoped crystal's own among them.", "The values without an axis are for grains of all orientations side by side.", "While one sign of carrier conducts, the coefficient depends on how the relaxation time changes with energy, and not on its length. The second set of values has scattering in proportion to the density of states, which in doped crystals missed measurements by more, nearly always falling short, and sometimes had the wrong sign. Among undoped semimetals it had the measured sign in CoSi, NbP, NbAs, TaAs and ScAs, but on r²SCAN's bands not in Fe₂VAl.", "Doping only moves the Fermi level in the static crystal's bands, which is crude at 10²¹ per cm³. Phonon drag and polarons are left out, and whether the crystal can be so doped or so heated isn't calculated."], "caution": "Some of these results are doubtful; see the notes after them.", "values": {"net_doping_per_cm3": [1e+18, 1e+19, 1e+20, 1e+21], "seebeck_coefficient_microvolt_per_K": {"300 K": [-16, -17, -22, -24], "600 K": [-25, -26, -37, -47], "900 K": [-30, -31, -46, -67]}, "seebeck_coefficient_with_scattering_by_density_of_states_microvolt_per_K": {"300 K": [-3, -4, -10, -9], "600 K": [0, -1, -11, -18], "900 K": [-3, -4, -12, -27]}, "seebeck_coefficient_by_axis_microvolt_per_K": {"a": {"300 K": [-4, -5, -11, -25], "600 K": [-3, -5, -16, -47], "900 K": [-1, -2, -18, -67]}, "c": {"300 K": [-55, -55, -49, -23], "600 K": [-94, -94, -88, -46], "900 K": [-120, -120, -116, -68]}}, "conductivity_over_relaxation_time_1e18_per_ohm_m_s": {"300 K": [28, 28, 32, 89], "600 K": [30, 31, 33, 89], "900 K": [34, 34, 37, 90]}, "conductivity_over_relaxation_time_by_axis_1e18_per_ohm_m_s": {"a": {"300 K": [32, 32, 34, 79], "600 K": [35, 35, 36, 79], "900 K": [39, 39, 39, 81]}, "c": {"300 K": [20, 20, 27, 110], "600 K": [22, 22, 29, 110], "900 K": [25, 25, 31, 110]}}, "undoped_seebeck_coefficient_microvolt_per_K": {"300 K": -16, "600 K": -25, "900 K": -29}, "undoped_seebeck_coefficient_with_scattering_by_density_of_states_microvolt_per_K": {"300 K": -3, "600 K": 0, "900 K": -3}, "undoped_seebeck_coefficient_by_axis_microvolt_per_K": {"a": {"300 K": -4, "600 K": -3, "900 K": 0}, "c": {"300 K": -56, "600 K": -94, "900 K": -120}}, "undoped_conductivity_over_relaxation_time_1e18_per_ohm_m_s": {"300 K": 28, "600 K": 30, "900 K": 34}, "undoped_conductivity_over_relaxation_time_by_axis_1e18_per_ohm_m_s": {"a": {"300 K": 32, "600 K": 35, "900 K": 39}, "c": {"300 K": 20, "600 K": 22, "900 K": 25}}, "undoped_carriers_of_each_sign_per_cm3": {"300 K": 1.2e+20, "600 K": 1.3e+20, "900 K": 1.6e+20}, "fermi_level_above_the_conduction_band_bottom_eV": {"300 K": [0.13, 0.13, 0.17, 0.48], "600 K": [0.12, 0.13, 0.17, 0.47], "900 K": [0.12, 0.12, 0.16, 0.46]}, "conductivity_mass_in_electron_masses": {"300 K": [0.24, 0.24, 0.25, 0.32], "600 K": [0.25, 0.26, 0.26, 0.32], "900 K": [0.27, 0.27, 0.27, 0.32]}, "seebeck_mass_in_electron_masses": {"300 K": [0.64, 0.64, 0.65, 0.81], "600 K": [0.65, 0.66, 0.66, 0.82], "900 K": [0.68, 0.68, 0.69, 0.83]}, "highest_power_factor_over_relaxation_time_1e10_W_per_m_K2_s": {"300 K": 5.2, "600 K": 20, "900 K": 41}, "doping_at_that_power_factor_per_cm3": {"300 K": 1e+21, "600 K": 1e+21, "900 K": 1e+21}, "seebeck_coefficient_at_that_power_factor_microvolt_per_K": {"300 K": -24, "600 K": -47, "900 K": -67}, "overlap_of_these_bands_eV": 0.42}, "structure": {"cell": {"a": 4.513, "c": 4.96}, "sites": [["Ba", "1a", 0, 0, 0], ["Ga", "2d", "1/3", "2/3", 0.468], ["H", "2d", "1/3", "2/3", 0.131]], "relaxed_in": "r²SCAN", "starting_structure": "a measured one, of the deuterated compound, from the Crystallography Open Database"}, "ground_state": {"method": "r²SCAN", "program": "dft", "energy_above_hull_meV_per_atom": 0, "magnetic_order": "none"}, "notes_on_the_results": {"notes": ["The undoped crystal's own electrons and holes change the coefficient by 10 μV/K or more up to 10²⁰ per cm³ at 300 K, up to 10²⁰ at 600 K and up to 10²⁰ at 900 K, and the second set's often at heavier doping and lower temperature too. Those values hang on the overlap, and on giving electrons and holes the same relaxation time. r²SCAN can close a real gap. HSE06 gives these bands no gap.", "The bands have an overlap of 0.42 eV, against an overlap of 0.40 eV without spin–orbit coupling. A narrow gap or an overlap can change much with the method, and these results with it.", "Within 0.3 eV of their bottom, the conduction bands have minima at M (3 valleys). Valleys with a barrier of under 15 meV between them count as one.", "If the real crystal has a gap, even HSE06 may leave it too narrow or closed, since the structure was relaxed without one, which can move the bonds that set it.", "The undoped values hang on the overlap, and the coefficient above all on the assumption that electrons and holes have the same relaxation time.", "The highest power factor is sought among the dopings of 10¹⁷ to 10²¹ per cm³ that give the coefficient the carriers' own sign, and leave the Fermi level within 0.5 eV of the overlap. At 300, 600 and 900 K it is still rising at one of those limits. At 300, 600 and 900 K its coefficient is under 100 μV/K in size, so the carriers' own conduction of heat would leave a poor thermoelectric."]}, "run_times": {"this_property": ["r²SCAN+SOC single point with band energies, 4 runs (5 atoms, 9×9×9 k-mesh): from 9 s (bands at 62 k-points) to 12 s (bands at 160 k-points) on 16 vCPUs (AMD EPYC), summing to 43 s.", "BoltzTraP2, band interpolation and Boltzmann transport (5 atoms, 4 bands, 696 irreducible k-points): 40 s on 4 vCPUs (AMD EPYC).", "BoltzTraP2, band interpolation and search for valleys (5 atoms, 4 bands, 696 irreducible k-points): 36 s on 4 vCPUs (AMD EPYC).", "Together these used 17 vCPU-minutes."]}}